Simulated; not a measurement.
{"series": "Core levels after adsorption of water and the alcohols, ROH, on bare α-Al₂O₃(0001)", "what_changes": "the group R", "about": "These values are gathered from the members' own records, and the series may have further members that aren't given here. A pair of members is compared in the methods that have both. The methods disagree on it if two put it in opposite orders, each by more than any stated margin, and it's otherwise too close to tell if one is within that margin. Signs are counted likewise. A percentage is null where the mean size is within the margin. Agreement between methods doesn't show that they're right.", "quantities": [{"quantity": "O 1s binding energy from the clean face's vacuum level, in eV", "methods_and_checks": ["Plane-wave PAW DFT in VASP 6.6.1, as the difference of total energies with and without a core hole, corrected on a surface for the hole's periodic images. Each functional takes the same structure, which r²SCAN+rVV10 in our DFT code relaxed, mostly from a learned potential's proposal. Each element's binding energies are tied to one measured line, so the functionals' agreement on their size shows little, and it's their changes between members that test them. The runs have a frozen core, and on our test molecules r²SCAN's 2p shifts of Al, Si, P and S were on average 6 to 7% larger than all-electron PySCF's, by up to 0.6 eV, and some metals' were off by as large a share or more. A small shift whose initial- and final-state parts nearly cancel can be off by a larger one. A member with unlike atoms of an element gives the sort that its note names. Unless the quantity names an element, that atom can be of another element from one member to the next, as the one that binds comes first. Outside metals each face has its own zero, its vacuum level, so a change of binding energy between faces includes that of their potentials, and spectra wouldn't show it as it stands. Members can differ in their site and coverage, and their own records have the known errors."], "members": [{"member": "H2O", "note": "1s of O in H2O, bonded to 2 H, and to Al of the surface", "r²SCAN": 541.04, "HSE06": 541.05, "PBEsol": 540.9}, {"member": "MeOH", "note": "1s of O in MeOH, bonded to H and C, and to Al of the surface", "r²SCAN": 540.32, "HSE06": 540.32, "PBEsol": 540.31}, {"member": "EtOH", "note": "1s of O in EtOH, bonded to H and C, and to Al of the surface", "r²SCAN": 539.88, "HSE06": 539.88, "PBEsol": 539.87}, {"member": "iPrOH", "note": "1s of O in iPrOH, bonded to H and C, and to Al of the surface", "r²SCAN": 539.79, "HSE06": 539.79, "PBEsol": 539.78}], "agreement": {"margin": 0.1, "all methods": {"on_each_member's_sign": {"agree": 4, "disagree": 0}, "on_each_pair's_order": {"agree": 5, "disagree": 0, "too_close_to_tell": 1}}, "HSE06 against r²SCAN": {"on_each_member's_sign": {"agree": 4, "disagree": 0}, "on_each_pair's_order": {"agree": 5, "disagree": 0, "too_close_to_tell": 1}, "mean_difference": 0.0025, "mean_absolute_difference_as_percent_of_the_mean_size": 0.0, "mean_absolute_difference_in_changes_between_members_as_percent_of_their_mean_size": 0.7}, "PBEsol against r²SCAN": {"on_each_member's_sign": {"agree": 4, "disagree": 0}, "on_each_pair's_order": {"agree": 5, "disagree": 0, "too_close_to_tell": 1}, "mean_difference": -0.0425, "mean_absolute_difference_as_percent_of_the_mean_size": 0.0, "mean_absolute_difference_in_changes_between_members_as_percent_of_their_mean_size": 9.3}}}, {"quantity": "shift of the named atom's line from the free molecule's, in eV", "methods_and_checks": ["Plane-wave PAW DFT in VASP 6.6.1, as the difference of total energies with and without a core hole, corrected on a surface for the hole's periodic images. Each functional takes the same structure, which r²SCAN+rVV10 in our DFT code relaxed, mostly from a learned potential's proposal. Each element's binding energies are tied to one measured line, so the functionals' agreement on their size shows little, and it's their changes between members that test them. The runs have a frozen core, and on our test molecules r²SCAN's 2p shifts of Al, Si, P and S were on average 6 to 7% larger than all-electron PySCF's, by up to 0.6 eV, and some metals' were off by as large a share or more. A small shift whose initial- and final-state parts nearly cancel can be off by a larger one. A member with unlike atoms of an element gives the sort that its note names. Unless the quantity names an element, that atom can be of another element from one member to the next, as the one that binds comes first. Outside metals each face has its own zero, its vacuum level, so a change of binding energy between faces includes that of their potentials, and spectra wouldn't show it as it stands. Members can differ in their site and coverage, and their own records have the known errors."], "members": [{"member": "H2O", "note": "1s of O in H2O, bonded to 2 H, and to Al of the surface; counted from free H2O's O bonded to 2 H", "r²SCAN": 1.14, "HSE06": 1.15, "PBEsol": 1.0}, {"member": "MeOH", "note": "1s of O in MeOH, bonded to H and C, and to Al of the surface; counted from free MeOH's O bonded to H and C", "r²SCAN": 1.22, "HSE06": 1.22, "PBEsol": 1.13}, {"member": "EtOH", "note": "1s of O in EtOH, bonded to H and C, and to Al of the surface; counted from free EtOH's O bonded to H and C", "r²SCAN": 1.12, "HSE06": 1.12, "PBEsol": 1.04}, {"member": "iPrOH", "note": "1s of O in iPrOH, bonded to H and C, and to Al of the surface; counted from free iPrOH's O bonded to H and C", "r²SCAN": 1.29, "HSE06": 1.29, "PBEsol": 1.22}], "agreement": {"margin": 0.1, "all methods": {"on_each_member's_sign": {"agree": 4, "disagree": 0}, "on_each_pair's_order": {"agree": 2, "disagree": 0, "too_close_to_tell": 4}}, "HSE06 against r²SCAN": {"on_each_member's_sign": {"agree": 4, "disagree": 0}, "on_each_pair's_order": {"agree": 2, "disagree": 0, "too_close_to_tell": 4}, "mean_difference": 0.0025, "mean_absolute_difference_as_percent_of_the_mean_size": 0.2, "mean_absolute_difference_in_changes_between_members_as_percent_of_their_mean_size": null}, "PBEsol against r²SCAN": {"on_each_member's_sign": {"agree": 4, "disagree": 0}, "on_each_pair's_order": {"agree": 2, "disagree": 0, "too_close_to_tell": 4}, "mean_difference": -0.095, "mean_absolute_difference_as_percent_of_the_mean_size": 8.0, "mean_absolute_difference_in_changes_between_members_as_percent_of_their_mean_size": null}}}, {"quantity": "shift from the substrate's own line, of a surface atom that the species has changed, in eV", "methods_and_checks": ["Plane-wave PAW DFT in VASP 6.6.1, as the difference of total energies with and without a core hole, corrected on a surface for the hole's periodic images. Each functional takes the same structure, which r²SCAN+rVV10 in our DFT code relaxed, mostly from a learned potential's proposal. Each element's binding energies are tied to one measured line, so the functionals' agreement on their size shows little, and it's their changes between members that test them. The runs have a frozen core, and on our test molecules r²SCAN's 2p shifts of Al, Si, P and S were on average 6 to 7% larger than all-electron PySCF's, by up to 0.6 eV, and some metals' were off by as large a share or more. A small shift whose initial- and final-state parts nearly cancel can be off by a larger one. A member with unlike atoms of an element gives the sort that its note names. Unless the quantity names an element, that atom can be of another element from one member to the next, as the one that binds comes first. Outside metals each face has its own zero, its vacuum level, so a change of binding energy between faces includes that of their potentials, and spectra wouldn't show it as it stands. Members can differ in their site and coverage, and their own records have the known errors."], "members": [{"member": "H2O", "note": "2p3/2 of surface Al bonded to 3 O, and to O of the species", "r²SCAN": 0.1, "HSE06": 0.16, "PBEsol": 0.21}, {"member": "MeOH", "note": "2p3/2 of surface Al bonded to 3 O, and to O of the species", "r²SCAN": -0.06, "HSE06": -0.01, "PBEsol": 0.05}, {"member": "EtOH", "note": "2p3/2 of surface Al bonded to 3 O, and to O of the species", "r²SCAN": -0.09, "HSE06": -0.03, "PBEsol": 0.03}, {"member": "iPrOH", "note": "2p3/2 of surface Al bonded to 3 O, and to O of the species", "r²SCAN": -0.13, "HSE06": -0.06, "PBEsol": -0.01}], "agreement": {"margin": 0.1, "all methods": {"on_each_member's_sign": {"agree": 0, "disagree": 0, "too_close_to_tell": 4}, "on_each_pair's_order": {"agree": 3, "disagree": 0, "too_close_to_tell": 3}}, "HSE06 against r²SCAN": {"on_each_member's_sign": {"agree": 0, "disagree": 0, "too_close_to_tell": 4}, "on_each_pair's_order": {"agree": 3, "disagree": 0, "too_close_to_tell": 3}, "mean_difference": 0.06, "mean_absolute_difference_as_percent_of_the_mean_size": null, "mean_absolute_difference_in_changes_between_members_as_percent_of_their_mean_size": 8.3}, "PBEsol against r²SCAN": {"on_each_member's_sign": {"agree": 0, "disagree": 0, "too_close_to_tell": 4}, "on_each_pair's_order": {"agree": 3, "disagree": 0, "too_close_to_tell": 3}, "mean_difference": 0.115, "mean_absolute_difference_as_percent_of_the_mean_size": null, "mean_absolute_difference_in_changes_between_members_as_percent_of_their_mean_size": 5.6}}}, {"quantity": "C 1s binding energy from the clean face's vacuum level, in eV", "methods_and_checks": ["Plane-wave PAW DFT in VASP 6.6.1, as the difference of total energies with and without a core hole, corrected on a surface for the hole's periodic images. Each functional takes the same structure, which r²SCAN+rVV10 in our DFT code relaxed, mostly from a learned potential's proposal. Each element's binding energies are tied to one measured line, so the functionals' agreement on their size shows little, and it's their changes between members that test them. The runs have a frozen core, and on our test molecules r²SCAN's 2p shifts of Al, Si, P and S were on average 6 to 7% larger than all-electron PySCF's, by up to 0.6 eV, and some metals' were off by as large a share or more. A small shift whose initial- and final-state parts nearly cancel can be off by a larger one. A member with unlike atoms of an element gives the sort that its note names. Unless the quantity names an element, that atom can be of another element from one member to the next, as the one that binds comes first. Outside metals each face has its own zero, its vacuum level, so a change of binding energy between faces includes that of their potentials, and spectra wouldn't show it as it stands. Members can differ in their site and coverage, and their own records have the known errors."], "members": [{"member": "MeOH", "note": "1s of C in MeOH, bonded to 3 H and O", "r²SCAN": 292.76, "HSE06": 292.82, "PBEsol": 292.64}, {"member": "EtOH", "note": "1s of C in EtOH, bonded to 2 H, O and C", "r²SCAN": 292.58, "HSE06": 292.66, "PBEsol": 292.51}, {"member": "iPrOH", "note": "1s of C in iPrOH, bonded to H, O and 2 C", "r²SCAN": 292.78, "HSE06": 292.88, "PBEsol": 292.75}], "agreement": {"margin": 0.1, "all methods": {"on_each_member's_sign": {"agree": 3, "disagree": 0}, "on_each_pair's_order": {"agree": 2, "disagree": 0, "too_close_to_tell": 1}}, "HSE06 against r²SCAN": {"on_each_member's_sign": {"agree": 3, "disagree": 0}, "on_each_pair's_order": {"agree": 2, "disagree": 0, "too_close_to_tell": 1}, "mean_difference": 0.08, "mean_absolute_difference_as_percent_of_the_mean_size": 0.0, "mean_absolute_difference_in_changes_between_members_as_percent_of_their_mean_size": 20.0}, "PBEsol against r²SCAN": {"on_each_member's_sign": {"agree": 3, "disagree": 0}, "on_each_pair's_order": {"agree": 2, "disagree": 0, "too_close_to_tell": 1}, "mean_difference": -0.0733, "mean_absolute_difference_as_percent_of_the_mean_size": 0.0, "mean_absolute_difference_in_changes_between_members_as_percent_of_their_mean_size": 45.0}}}]}